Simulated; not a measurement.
{"formula": "La2SeS2", "space_group": "Cmc2_1", "property": "orbital make-up of the electronic states", "method": {"name": "r²SCAN+rVV10, with Löwdin's projections of the states", "program": "our DFT code", "known_error": "In our tests on 61 crystals, our DFT code and VASP agreed within 0.05 eV on a centre and 1 point on a share nine times in ten, but another choice of orbitals often changes a share by 10 to 60% of itself, and typically moves a centre by 0.1 eV, or by 0.3 for an early metal's d and 0.7 for a metal's p."}, "notes": ["Our DFT code projects the states on free atoms' orbitals, made orthogonal by Löwdin's method, and our own script averages over energy, so counts and shares are approximate.", "A shell's centre is the mean energy of the middle 80% of its filled states, over all its element's atoms, and its marks are the means around their 10% and 90% points. Its count includes its share of the bonds, so a formally empty shell has one too.", "Energies are from the valence-band top, and states are counted down to −12 eV, or −17 for La 5d, Se 4p and S 3p. A shell may have gaps between its marks, so its centre is a mean and needn't be a level. Weight in a distant band can pull a mark far out, and the centre too.", "The shares of the highest filled and the lowest empty state are means over any states that are degenerate with them. Those within 0.3 eV can differ, since a flatter band nearby can outweigh that state.", "The rest of the states lies in shells that aren't named, such as most elements' outer s, or in no orbital, as between the atoms. Most metals' empty p shells aren't projected on, so their neighbours' counts and shares take in part of that weight.", "The d shell of La is wide enough to take in part of the neighbours' states, so its weight in the filled states can be too high.", "The f shell of La is empty in the free atom, so its count is mixed in from other states, and its weight in the filled states depends much on the projection.", "r²SCAN puts the empty f levels of La too low, so their share of the lowest empty states can be too high.", "These states are calculated without spin–orbit coupling, which would split Se 4p."], "caution": "The crystal's structure or ground state is in some doubt; see the notes after the results.", "values": {"filled_shells": {"La 5d": {"electrons_per_atom": 1.8, "centre_eV": null, "lower_mark_eV": null, "upper_mark_eV": -0.9}, "La 4f": {"electrons_per_atom": 0.2, "centre_eV": -1.6, "lower_mark_eV": -4.8, "upper_mark_eV": -0.5}, "Se 4p": {"electrons_per_atom": 4.6, "centre_eV": -1.56, "lower_mark_eV": -3.3, "upper_mark_eV": -0.6}, "S 3p": {"electrons_per_atom": 4.7, "centre_eV": -2.35, "lower_mark_eV": -3.6, "upper_mark_eV": -0.9}}, "shares_within_0.3_eV_of_the_valence_band_top_percent": {"S 3p": 45, "Se 4p": 39, "La 5d": 8, "La 4f": 4, "the rest": 4}, "shares_within_0.3_eV_of_the_conduction_band_bottom_percent": {"La 5d": 78, "La 4f": 6, "S 3p": 4, "Se 4p": 2, "the rest": 10}, "shares_of_the_highest_filled_state_percent": {"S 3p": 44, "Se 4p": 41, "La 5d": 7, "La 4f": 4, "the rest": 4}, "shares_of_the_lowest_empty_state_percent": {"La 5d": 83, "La 4f": 4, "S 3p": 2, "Se 4p": 1, "the rest": 10}}, "structure": {"cell": {"a": 4.078, "b": 16.61, "c": 7.632}, "sites": [["La", "4a", 0, 0.0428, 0], ["La", "4a", 0, 0.2925, 0.1053], ["Se", "4a", 0, 0.1339, 0.3633], ["S", "4a", 0, 0.3231, 0.4889], ["S", "4a", 0, 0.4637, 0.2082]], "relaxed_in": "r²SCAN+rVV10", "starting_structure": "a calculated one from the Alexandria database"}, "ground_state": {"method": "r²SCAN+rVV10", "program": "our DFT code", "energy_above_hull_meV_per_atom": 84, "magnetic_order": "none"}, "notes_on_the_results": {"notes": ["Part of La 5d lies far down, among the s bands, which pull its lower mark down to −11.7 eV, and can pull its centre too, which comes out at −3.32 eV, so neither is given as a value.", "The remaining notes are on the crystal's structure and ground state.", "The crystal lies 84 meV per atom above another structure of this formula, one from our own calculations in space group Pnma.", "At its size, the gap in r²SCAN+rVV10 is typically 20 to 40% too narrow, by our tests, and can be under half the real one."]}, "run_times": {"this_property": ["Our DFT code, r²SCAN+rVV10 single point with density of states (10 atoms, 256 k-points, 1,568-point k-mesh for the density of states): 45 s on 16 vCPUs (AMD EPYC)."]}}